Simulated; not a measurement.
{"material": "amorphous Co₆₈B₃₂", "nominal_atomic_percent": {"B": 32.0, "Co": 68.0}, "how_its_cells_were_made": "The learned potential PET-OMat-S 1.0 cooled 4 melts of about 100 atoms (starting temperature 2400 to 2700 K) at 66 to 74 K/ps, with its pressure corrected to DFT's, to 45% of their starting temperature, and then to 300 K in a few ps. VASP, in r²SCAN at one k-point, with collinear spin from a ferromagnetic start, then relaxed each glass's atoms and volume at 0 K. So fast a quench leaves more disorder than a real glass has, and the composition may really crystallise or unmix.", "cell": "Number 3 of 4. One cell's values scatter about the glass's.", "atoms_in_the_cell": {"B": 32, "Co": 68}, "structure": {"method": "A learned potential's quench, relaxed in r²SCAN by VASP.", "cubic_cell_side_angstrom": 9.649, "positions_angstrom": {"B": [[8.1, 0.99, 0.16], [1.57, 0.96, 3.3], [8.32, 9.15, 3.0], [4.07, 6.38, 7.56], [8.45, 0.34, 6.36], [2.88, 1.04, 6.63], [1.63, 5.88, 9.39], [7.99, 1.32, 3.62], [6.51, 2.86, 1.92], [5.45, 5.99, 2.23], [6.44, 6.8, 1.09], [7.43, 6.19, 5.54], [7.0, 6.31, 7.25], [1.35, 0.11, 1.52], [5.25, 9.37, 1.59], [4.84, 8.67, 9.59], [8.65, 5.21, 2.8], [6.49, 7.53, 4.62], [2.7, 7.39, 2.91], [5.5, 8.73, 6.14], [2.95, 3.64, 2.47], [7.03, 3.77, 4.78], [3.83, 3.96, 4.08], [7.84, 7.71, 8.18], [9.19, 3.32, 6.63], [7.39, 4.16, 8.94], [4.18, 1.78, 9.35], [1.04, 9.03, 9.49], [4.89, 0.54, 3.46], [6.12, 2.43, 5.91], [0.54, 2.87, 8.1], [0.88, 5.99, 5.41]], "Co": [[1.97, 4.61, 4.19], [6.55, 0.72, 6.99], [2.99, 4.82, 8.28], [0.54, 1.37, 9.46], [0.15, 7.28, 8.88], [8.44, 7.11, 1.86], [6.96, 8.53, 0.28], [2.53, 2.17, 8.25], [4.7, 1.66, 1.69], [3.57, 8.1, 6.52], [7.47, 8.18, 6.35], [8.55, 7.41, 4.28], [8.05, 2.16, 5.46], [2.21, 7.29, 4.8], [6.75, 5.57, 3.79], [0.74, 6.21, 3.12], [2.21, 1.97, 1.55], [9.52, 1.42, 2.33], [3.29, 2.04, 3.72], [5.62, 7.66, 8.06], [6.44, 8.06, 2.71], [8.09, 2.25, 8.13], [5.23, 4.17, 5.41], [8.75, 9.44, 8.22], [3.13, 9.49, 2.63], [4.48, 8.36, 4.29], [9.42, 0.34, 4.61], [8.07, 3.27, 3.11], [3.05, 0.05, 0.27], [3.11, 2.97, 5.89], [7.06, 0.81, 1.94], [4.62, 0.88, 5.54], [7.5, 6.14, 9.19], [0.81, 8.6, 3.16], [4.14, 6.01, 3.76], [2.67, 5.47, 1.59], [9.0, 6.23, 6.76], [4.28, 0.2, 7.92], [7.1, 4.87, 1.48], [4.96, 4.06, 2.44], [9.11, 9.12, 1.06], [1.75, 6.63, 7.27], [0.72, 3.74, 2.41], [6.04, 0.94, 9.32], [1.84, 9.27, 7.73], [3.21, 7.38, 9.04], [5.52, 4.96, 7.86], [3.29, 5.42, 5.95], [4.88, 2.62, 7.51], [0.82, 2.5, 4.54], [5.97, 2.23, 3.86], [6.79, 9.63, 4.53], [1.25, 4.22, 6.55], [4.27, 7.57, 1.66], [0.39, 8.33, 6.11], [0.63, 1.42, 6.68], [9.61, 5.44, 0.91], [9.23, 4.58, 8.38], [4.86, 5.63, 0.27], [7.36, 4.22, 6.72], [1.34, 3.75, 0.11], [9.0, 4.7, 4.83], [2.24, 0.07, 5.02], [1.57, 7.57, 1.16], [3.63, 3.55, 0.44], [5.9, 3.22, 0.06], [5.42, 6.55, 5.92], [8.48, 2.99, 0.75]]}}, "density": {"method": "The volume that VASP's r²SCAN gave after the learned potential's quench.", "known_error": "Against 31 measured amorphous metals it was 3% high on average, and its root-mean-square error in a change was 9%.", "g_per_cm3": 8.05}}